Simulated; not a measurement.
{"formula": "BaSmCuO2(BO3)", "space_group": "P4bm", "property": "magnetic ground state among collinear orders", "method": {"name": "r²SCAN+U (U = 3 eV on Cu)", "program": "our DFT code", "known_error": "It can choose the wrong order, or give one to a crystal that really has none, and on three antiferromagnets of divalent Cu in our tests, r²SCAN with a U made the strongest coupling 1.3 to 1.9 times the measured one. Its competing phases and elements may have used any of our builds. Put on one zero, their energies agreed within 0.13 meV per atom in nine of ten, but about one magnetic run in fifty ended in another state."}, "notes": ["The moments are spins alone, and a site's is that within a sphere whose radius is about 0.4 of its atom's shortest bond.", "Sm is calculated as trivalent, with its 4f electrons held in the core, so their moment and levels are left out. Its PAW file is pslibrary's, regenerated with an added f projector that was set by agreement with VASP.", "Sm's empty 4f level may really lie below the conduction band, and narrow the gap.", "In our tests on ten oxides and oxychlorides of divalent Cu, the gap in r²SCAN with a U missed measured ones by 0.4 eV on average, and was from 1.0 too narrow to 0.4 too wide."], "caution": "Some of these results are doubtful; see the notes after them.", "values": {"magnetic_order_without_4f_moments": "antiferromagnetic", "kind_of_order_is_decided_in_this_method": true, "net_moment_without_4f_moments_μB_per_formula_unit": 0.0, "site_moments_without_4f_moments_μB": {"Cu": [0.6, -0.6]}, "list_of_orders": [{"order": "spins opposed in all of the Cu–Cu pairs at 3.89 Å, none at 5.50 Å and all at 7.43 Å", "energy_meV_per_magnetic_atom": -174}, {"order": "the ground state's order (spins opposed in all of the Cu–Cu pairs at 3.89 Å, none at 5.50 Å and none at 7.43 Å)", "energy_meV_per_magnetic_atom": -174}, {"order": "spins opposed in half of the Cu–Cu pairs at 3.89 Å, half at 5.50 Å and none at 7.43 Å", "energy_meV_per_magnetic_atom": -107}, {"order": "spins opposed in half of the Cu–Cu pairs at 3.89 Å, half at 5.50 Å and all at 7.43 Å", "energy_meV_per_magnetic_atom": -107}, {"order": "parallel spins", "energy_meV_per_magnetic_atom": 0}]}, "structure": {"cell": {"a": 5.496, "c": 7.44}, "sites": [["Ba", "2a", 0, 0, 0], ["Sm", "2a", 0, 0, 0.4926], ["Cu", "2b", 0.5, 0, 0.2732], ["B", "2b", 0.5, 0, 0.7559], ["O", "2b", 0.5, 0, 0.9422], ["O", "4c", 0.156, 0.656, 0.6672], ["O", "4c", 0.2526, 0.7526, 0.2911]], "relaxed_in": "r²SCAN+U (U = 3 eV on Cu)", "starting_structure": "a calculated one from the Materials Project"}, "ground_state": {"method": "r²SCAN+U", "program": "our DFT code", "energy_above_hull_meV_per_atom": 0}, "notes_on_the_results": {"notes": ["By their coarse meshes of k-points, the list's energies can be several meV off.", "Spins are opposed in all of the Cu–Cu pairs at 3.89 Å and in none at 5.50 Å. The spins form alternating (100) layers, 2.7 Å apart. The pairs that O bridges at over 140° are Cu–O–Cu at 3.89 Å (172°), all opposed.", "This is the lowest state found from nine collinear starts. The list's distances and energies, per Cu, are from rougher runs with fewer k-points, on the structure relaxed from parallel spins. With the two compared states relaxed and with the full k-points, this state lies 175 meV per Cu below parallel spins. The list leaves out further states, from −88 up. In the list, the state at 0 is a metal.", "The electrons with a U may settle in several states, and this is the lowest that a search found in this cell."]}}